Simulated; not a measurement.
{"formula": "Fe2Si", "space_group": "P-3m1", "property": "Bader charges", "method": {"name": "r²SCAN, with Bader's analysis of the density", "program": "our DFT code", "known_error": "In our tests on over 100 crystals, our DFT code's and VASP's mean charges of an element differed by 0.01 e in the median, and by about 0.3 e at most, in perchlorates, where our DFT code's match a calculation with all the electrons."}, "notes": ["Sites are numbered by element in the order of the structure's list, and are given only where an element's atoms differ by 0.05 e or more.", "A Bader charge is not an oxidation state: in a salt it's usually smaller, and in an alloy it also counts how the atoms share the space.", "Our own script averages the atoms' charges, and gives any maximum of the density on a bond between two like atoms of a non-metal or metalloid to those atoms.", "Electrons between the atoms, as in an electride, count as an atom's unless the density has a maximum there.", "The remaining notes are on the crystal's structure and ground state.", "r²SCAN puts the magnetic metals Cr, Fe and Co too low in energy beside many of their compounds, so one that has been made can seem unstable, most of all where that element is among its competing phases.", "r²SCAN can give a metal moments that are too large, or that the real one lacks, and can choose the wrong order."], "values": {"mean_charges_e": {"Fe": -0.12, "Si": 0.24}, "charges_of_unlike_sites_e": {"Fe1": 0.42, "Fe2": -0.28, "Fe3": -0.31}, "mean_basin_volumes_Å3": {"Fe": 10.4, "Si": 10.8}}, "structure": {"cell": {"a": 3.898, "c": 4.813}, "sites": [["Fe", "1a", 0, 0, 0], ["Fe", "1b", 0, 0, 0.5], ["Fe", "2d", "1/3", "2/3", 0.1789], ["Si", "2d", "1/3", "2/3", 0.6797]], "relaxed_in": "r²SCAN", "starting_structure": "a calculated one from the Materials Project"}, "ground_state": {"method": "r²SCAN", "program": "our DFT code", "energy_above_hull_meV_per_atom": 28, "magnetic_order": "antiferromagnetic"}, "run_times": {"this_property": ["Our DFT code, r²SCAN single point with Bader charges (12 atoms, 845 k-points, spin-polarised): 24 s on 16 vCPUs (Intel Xeon)."]}}